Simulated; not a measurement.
{"formula": "Mn2ZrF8·6H2O", "space_group": "C2/c", "property": "band gap and magnetic moments under pressure", "method": {"name": "r²SCAN+U+rVV10 (U = 1.7 eV on Mn), from cells of slightly less and more volume with the shape and atoms relaxed, at 0 K", "program": "dft", "known_error": "In our tests of r²SCAN on nine mostly stiff crystals without moments, the gap's dE/d ln V was on average 1.0 eV from the measured one and its dE/dP 7 meV per GPa, though a soft crystal's error per GPa can be many times that, and those tests say nothing of a magnet's slopes."}, "notes": ["Its molecules, chains or layers are only weakly bound to one another, so the modulus, and any slope per GPa, is rough.", "The remaining notes are on the crystal's structure and ground state.", "In our tests on five chlorides and bromides, the gap in r²SCAN with a U was up to 1.5 eV too narrow. We have tested no fluoride, whose gap may be several eV too narrow.", "r²SCAN+U+rVV10 can choose the wrong magnetic order, or give one to a crystal that really has none."], "values": {"gap_slope_with_pressure_meV_per_GPa": -94.7, "gap_slope_with_log_volume_eV": 4.62, "least_direct_gap_slope_with_log_volume_eV": 4.68, "log_moment_slope_with_log_volume": 0.02, "hydrostatic_bulk_modulus_GPa": 48.8}, "structure": {"cell": {"a": 11.174, "b": 8.061, "c": 12.487, "beta": 111.44}, "sites": [["Mn", "8f", 0.1784, 0.1101, 0.2131], ["Zr", "4e", 0, 0.7652, 0.25], ["O", "8f", 0.0384, 0.2996, 0.1075], ["O", "8f", 0.1868, 0.2231, 0.3678], ["O", "8f", 0.2001, 0.0222, 0.0572], ["H", "8f", 0.0495, 0.3104, 0.0332], ["H", "8f", 0.0624, 0.4075, 0.1463], ["H", "8f", 0.1073, 0.2397, 0.3829], ["H", "8f", 0.1297, 0.0267, 0.982], ["H", "8f", 0.2256, 0.4202, 0.9503], ["H", "8f", 0.2365, 0.325, 0.396], ["F", "8f", 0.0042, 0.0285, 0.8565], ["F", "8f", 0.0883, 0.3202, 0.9189], ["F", "8f", 0.1155, 0.4316, 0.7299], ["F", "8f", 0.1906, 0.1447, 0.7892]], "relaxed_in": "r²SCAN+U+rVV10 (U = 1.7 eV on Mn)", "starting_structure": "a calculated one from the Materials Project"}, "ground_state": {"method": "r²SCAN+U+rVV10", "program": "dft", "energy_above_hull_meV_per_atom": 0, "band_gap_eV": 4.23, "magnetic_order": "antiferromagnetic"}, "notes_on_the_results": {"notes": ["With 2% less and more volume (steps of 0.02 in ln V), and the shape and atoms relaxed, in the same magnetic order, the pressure changes by +1.03 and −0.92 GPa, which is a bulk modulus of 48.8 GPa. Each 1% of volume changes a by 0.27%, b by 0.37% and c by 0.33%, and the angles too.", "The r²SCAN+U+rVV10 gap changes by −94 meV when squeezed and by +90 meV when stretched, so dE/d ln V is 4.62 eV and dE/dP is −94.7 meV per GPa.", "The least direct gap changes by −95 meV when squeezed and by +92 meV when stretched, so its dE/d ln V is 4.68 eV and its dE/dP is −96.0 meV per GPa.", "The integral of the spin density's size, which is 0.34 μB per atom, changes by −0.03% when squeezed and by +0.03% when stretched, so d ln m/d ln V is 0.02."]}, "run_times": {"this_property": ["r²SCAN+U+rVV10 relaxation in a fixed cell, 7 runs (58 atoms, 72 k-points, spin-polarised): from 77 s (2 steps) to 3.2 min (6 steps) on 16 vCPUs (AMD EPYC), summing to 17 min.", "r²SCAN+U+rVV10 single point with band energies, 3 runs (58 atoms, 72 k-points, bands at 35 k-points, spin-polarised): 67 s to 2.3 min each on 16 vCPUs (AMD EPYC), summing to 4.6 min.", "Together these used 5.8 vCPU-hours."]}}